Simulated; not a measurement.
{"step": "H2O2* → 2 OH*", "covered_by": "Me-amd*, 4 in the cell, or 2.5 a nm²", "abbreviations": {"Me-amd": "N,N'-dimethylacetamidinate, C4H9N2"}, "face": "Ir(111)", "about": "Part of a network of reactions for the thermal atomic layer deposition of Ir on itself. The slab was cut from the crystal at rev-vdW-DF2's lattice (a = 3.859 Å), and is 11.1 Å thick, with its lowest 67% of atoms held. In rev-vdW-DF2's tests of this slab with Cl, CO and an adatom, a finer k-mesh than the energies' moved an energy of adsorption by up to 0.02 eV (1.0%), a wider cell (where the site was the same) by 0.05 eV (2.3%), and more held layers by 0.06 eV (2.9%), where the percentages are of those energies' mean size.", "method": "Plane-wave PAW DFT in our DFT code. rev-vdW-DF2 made the structures and vibrations, from starts that learned potentials proposed, and r²SCAN+rVV10, optB88-vdW and RPBE are single points on those structures. optB88-vdW is close kin to rev-vdW-DF2, so their agreement shows little. RPBE has no dispersion, so it binds large fragments too weakly, to the slab and to each other. A star marks what is adsorbed. Energies are electronic, with no zero-point energy unless they say so. PET-MAD ran with D3 dispersion. The slab is Ir150, with its lowest 100 atoms held, in a cell of 1.61 nm² by 30 Å, with a dipole correction. Its k-mesh is 2×2 shifted for structures and 3×3 shifted for energies, which are extrapolated from a Gaussian smearing of 0.2 eV. Each energy had a search for lower electronic states. rev-vdW-DF2's also tested for a magnet, and the other methods have spin only where it found one. In a bond or a structure the slab's atoms are marked (s) and the layer's (l), and z is from the slab's highest atom under the layer alone. Atoms count as bonded within 1.22 times the sum of their covalent radii plus 0.1 Å, and hollows of different stacking aren't told apart. Wavenumbers are with the slab held still, so by the reduced mass the stretch of a bond to one of its atoms is too low, by up to about half where that atom is much the lighter. The layer is held still too, so the stretch of a heavy atom's bond to one of its light atoms can be several times too low. The layer's copies are spectators, and whatever the equation names is added to them. Every structure has that same count, which stay whole on the slab but are arranged anew, and its energy is taken against the layer alone, as its own search arranged it, which needn't be the lowest way. What is added can squeeze the spectators into the rest of a small cell, which can cost more than on a wide face at this coverage. Only a metal atom that is added, bare or in a complex, may bond to spectators, and not if one of its ligands is their like. Any other bond to one counts as another species, and so as another step. Whether such a layer would form, or last at a process's temperature, isn't tested here. Each reactant and product is at its lowest found, in a cell of its own with the whole layer.", "the_layer_alone_in_rev-vdW-DF2": {"copies_by_their_bonds": {"N to 1 Ir (×2)": 4}}, "search": "The learned potential PET-MAD began 18 scans and 40 guesses with the bonds half made, tried tops in 64 further arrangements of the spectators, and refined the lowest. DFT tried 3 of its lowest paths, and a lower one may exist. Moves between sites, of the spectators too, are taken to be faster than the step.", "known_errors": ["Against 15 barriers of small molecules on Ru, Rh, Ir and NiAl, derived from measurements (three are those of functionals that match molecular beams, one of them RPBE), the mean absolute error was 0.41 eV (46% of the mean size) in rev-vdW-DF2, 0.50 (55%) in r²SCAN+rVV10, 0.35 (39%) in optB88-vdW and 0.16 (18%) in RPBE. On average rev-vdW-DF2 put the 7 from the gas 0.56 eV (77%) too low, the 5 splittings on the surface 0.29 eV (31%) too low and the 3 recombinations 0.28 eV (22%) too high. In rev-vdW-DF2, 29 differences between them of over 0.2 eV (0.87 on average) were 58% off, and 86% had the right sign. So rev-vdW-DF2 missed our pass mark (0.2 eV and 25%, with differences under 50% off and 85% right in sign). RPBE met it. Trends between faces are barely tested. No measured case had a halogen, a precursor or a large ligand, or was on Mo or a silicide.", "That check is of clean faces. Among spectators only two values were checked, water's binding among O on Ru and CO's barrier to burning among O on Rh (with 0.44 of a layer, against the measured 0.5), and the mean absolute error was 0.18 eV (20% of the mean size) in rev-vdW-DF2, 0.33 (37%) in r²SCAN+rVV10, 0.18 (21%) in optB88-vdW and 0.27 (30%) in RPBE. These are too few for a pass.", "A lower arrangement may exist. A fragment that is no step's reactant has seldom had such a start.", "Of 161 random states and tops on covered faces, a search twice as long from another seed found one lower by over 0.1 eV for 29 (18%), by 1.12 eV at most, and only a higher one for 25. It found one for 1 of the 2 that had none.", "In 14 random cases with no spin in the narrower cells, VASP's r²SCAN+rVV10 gave the saddles' heights over their two ends within 0.008 eV of this program's on average (1.0% of their mean size), and 0.04 eV at worst."], "outcome": "The top is a saddle that was converged on DFT's forces, with a negative curvature along its mode. DFT relaxations from its two sides gave the structures before and after it. Those could stop at 0.05 eV/Å, so either may be a shelf and no true minimum.", "top_above_the_reactants_eV": {"covered": {"rev-vdW-DF2": 0.14, "r²SCAN+rVV10": 0.14, "optB88-vdW": 0.16, "RPBE": 0.36, "range": "0.22 eV, 110% of their mean size (0.02 eV without RPBE)"}, "clean": {"rev-vdW-DF2": 0.07, "r²SCAN+rVV10": 0.11, "optB88-vdW": 0.07, "RPBE": 0.14}}, "top_above_the_free_molecule_eV": {"covered": {"rev-vdW-DF2": -0.73, "r²SCAN+rVV10": -0.8, "optB88-vdW": -0.79, "RPBE": -0.06, "range": "0.74 eV, 124% of their mean size (0.07 eV without RPBE)", "signs": "agree"}, "clean": {"rev-vdW-DF2": -0.59, "r²SCAN+rVV10": -0.73, "optB88-vdW": -0.6, "RPBE": 0.07}}, "top_above_the_products_eV": {"covered": {"rev-vdW-DF2": 2.37, "r²SCAN+rVV10": 2.6, "optB88-vdW": 2.41, "RPBE": 2.36, "range": "0.24 eV, 10% of their mean size (0.23 eV without RPBE)"}, "clean": {"rev-vdW-DF2": 2.45, "r²SCAN+rVV10": 2.7, "optB88-vdW": 2.44, "RPBE": 2.22}}, "reaction_energy_eV": {"covered": {"rev-vdW-DF2": -2.23, "r²SCAN+rVV10": -2.46, "optB88-vdW": -2.25, "RPBE": -2.0, "range": "0.46 eV, 21% of their mean size (0.23 eV without RPBE)", "signs": "agree"}, "clean": {"rev-vdW-DF2": -2.38, "r²SCAN+rVV10": -2.59, "optB88-vdW": -2.38, "RPBE": -2.07}}, "rise_of_the_top_from_the_clean_face_eV": {"rev-vdW-DF2": -0.14, "r²SCAN+rVV10": -0.07, "optB88-vdW": -0.19, "RPBE": -0.13, "range": "0.12 eV, 91% of their mean size (0.12 eV without RPBE)", "signs": "agree"}, "rates": {"about": "By transition-state theory, at kT/h over the highest in free energy of the top and the two sides, with no tunnelling, diffusion or count of equivalent paths. Where two fragments meet, a constant is per site, and is to be multiplied by both coverages. The adsorbate's atoms vibrate harmonically on a rigid slab, with imaginary modes and those under 50 cm⁻¹ raised to that, which understates the entropy of what is loosely bound. They leave out the layer's own vibrations and the entropy of its arrangements.", "°C": [200, 300, 400], "forward": {"rev-vdW-DF2_zero_point_change_to_the_top_eV": -0.04, "rev-vdW-DF2_prefactor_over_the_top_at_300_°C_per_s": "7.9e+11", "log10_rate_constant_per_s": {"rev-vdW-DF2": [10.7, 10.9, 11.1], "r²SCAN+rVV10": [10.8, 11.0, 11.1], "optB88-vdW": [10.5, 10.8, 11.0], "RPBE": [8.4, 9.0, 9.5], "range": [2.4, 2.0, 1.6], "range_without_RPBE": [0.3, 0.2, 0.1]}}, "backward": {"rev-vdW-DF2_zero_point_change_to_the_top_eV": -0.01, "rev-vdW-DF2_prefactor_over_the_top_at_300_°C_per_s": "4.1e+12", "log10_rate_constant_per_s": {"rev-vdW-DF2": [-12.5, -8.1, -5.1], "r²SCAN+rVV10": [-15.0, -10.2, -6.8], "optB88-vdW": [-12.9, -8.4, -5.3], "RPBE": [-12.4, -8.1, -5.0], "range": [2.6, 2.1, 1.8], "range_without_RPBE": [2.5, 2.1, 1.7]}}, "from_the_gas": {"about": "Of an ideal gas that is trapped at every collision, and then either leaves or takes this step, on 15 sites a nm². It assumes a free way to where the path begins, which may be a ready hole in the layer, so the real chance may be orders of magnitude lower.", "collisions_per_site_and_s_at_10_Pa": [14000.0, 13000.0, 12000.0], "log10_chance_per_collision_if_the_way_in_is_free": {"rev-vdW-DF2": [0.0, 0.0, 0.0], "r²SCAN+rVV10": [0.0, 0.0, 0.0], "optB88-vdW": [0.0, 0.0, 0.0], "RPBE": [-2.6, -2.6, -2.6], "range": [2.6, 2.6, 2.6], "range_without_RPBE": [0.0, 0.0, 0.0]}}}, "in_rev-vdW-DF2": {"apart": {"H2O2*": "no bond to the slab", "OH*": "O to 1 Ir"}, "along_the_path": {"before": {"eV_against_the_top_on_the_structures_mesh": -0.14, "parting_O1–O3_Å": 1.47, "bonded": "no bond to the slab"}, "top": {"eV_against_the_top_on_the_structures_mesh": 0.0, "parting_O1–O3_Å": 1.6, "bonded": "O to 1 Ir"}, "after": {"eV_against_the_top_on_the_structures_mesh": -2.62, "parting_O1–O3_Å": 2.59, "bonded": "O to 1 Ir (×2)"}}, "at_the_top": {"bonds_to_the_slab_Å": {"O1–Ir(s)": [2.22]}, "own_bonds_Å": {"O1–H2": 1.0, "O1–O3": 1.6, "O3–H4": 1.0}, "bader_charge_e": -0.2, "bader_charges_e": {"O1": -0.62, "H2": 0.54, "O3": -0.63, "H4": 0.52}, "work_function_eV": {"the_layer_alone": 3.1, "with_it": 3.24}, "wavenumbers_cm-1": "368i 85 104 159 181 347 382 663 1056 1235 3172 3204", "to_the_nearest_spectators_Å": ["H2–H(l) 2.55", "H4–H(l) 2.56", "O1–C(l) 2.81"], "structure_Å": "O1 0.00 0.00 2.11; H2 0.99 -0.09 1.98; O3 -0.27 -1.34 2.95; H4 -0.36 -1.94 2.16; Ir(s) -0.40 0.01 -0.08; H(l) 1.81 2.30 2.26; H(l) -1.79 -3.79 3.20; C(l) -2.47 1.20 2.69"}}, "notes": ["H2O2* is bound differently on the clean face (O to 1 Ir), so the two faces' values are of unlike states.", "Some of the clean face's values are from a cell of another width."], "doubts": ["The barrier to getting through the layer from the gas has no estimate here, and may be what limits this step."], "run_times": ["a search for a fragment's layers with the learned potential PET-MAD (270 atoms): 10,262 s on 16 vCPUs (AMD EPYC).", "anneals by molecular dynamics, and relaxations with a learned potential, and not DFT (210 atoms): 48 s on one shared H100.", "relaxations with a learned potential, and not DFT (210 atoms): 1 s on one shared H100.", "rev-vdW-DF2 relaxation of a slab in our DFT code, 4 runs (210 atoms): 426 to 557 s each on 16 vCPUs (AMD EPYC).", "rev-vdW-DF2 single point on a slab in our DFT code, with a search for lower electronic states, 2 runs (210 to 214 atoms): 1,019 to 1,086 s each on 32 vCPUs (Intel Xeon).", "a search for a fragment's poses with the learned potential PET-MAD (154 atoms): 381 s on 16 vCPUs (AMD EPYC).", "a search for a step's saddles with the learned potential PET-MAD, 2 runs (154 to 214 atoms): 4,136 to 5,958 s each on 16 vCPUs (AMD EPYC, Intel Xeon).", "a search for a fragment's poses among spectators with the learned potential PET-MAD (214 atoms): 1,331 s on 16 vCPUs (AMD EPYC).", "rev-vdW-DF2 search for a saddle and its ends in our DFT code, with the learned potential PET-MAD choosing the steps (214 atoms): 7,639 s on 16 vCPUs (Intel Xeon).", "r²SCAN+rVV10 single point on a slab in our DFT code, with a search for lower electronic states, 2 runs (210 to 214 atoms): 612 to 640 s each on 32 vCPUs (Intel Xeon).", "optB88-vdW single point on a slab in our DFT code, with a search for lower electronic states, 2 runs (210 to 214 atoms): 194 to 197 s each on 32 vCPUs (Intel Xeon).", "RPBE single point on a slab in our DFT code, with a search for lower electronic states, 2 runs (210 to 214 atoms): 169 to 217 s each on 32 vCPUs (Intel Xeon).", "rev-vdW-DF2 single point on a slab in our DFT code, with a search for lower electronic states (210 atoms): 254 s on 16 vCPUs (Intel Xeon).", "rev-vdW-DF2 force constants of an adsorbate by finite differences in our DFT code (214 atoms): 1,860 s on 16 vCPUs (Intel Xeon)."]}